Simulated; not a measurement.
{"title": "A matched pair for the selective deposition of Ru: Ru(EtCp)(NC₄H₄), with no inhibitor, on Ru(0001) and on hydroxylated Si₃N₄", "precursor": "Ru(EtCp)(NC₄H₄) [(ethylcyclopentadienyl)(pyrrolyl)ruthenium]", "co-reactant": "H₂ [hydrogen]", "series": ["Selective deposition: each precursor, with no inhibitor, on two surfaces. The first is bare Ru(0001), and the second is β-Si₃N₄(0001) with 6.0 OH and 6.0 NH per nm²", "Selective deposition: Ru(EtCp)(NC₄H₄) [(ethylcyclopentadienyl)(pyrrolyl)ruthenium], with no inhibitor, on two surfaces. The first is bare Ru(0001), and the second is each member in turn"], "method": "Plane-wave PAW DFT, on periodic slabs. Learned potentials quenched any glass and proposed the poses and paths, and r²SCAN+rVV10 refined the lowest, so it gives the structures, bond lengths and charges. The other functionals' energies are single points on those structures, with hybrids only where the slab has a gap. A lower pose or path may exist, and only a few sorts of first reaction were searched.", "known_errors": "Such calculations failed our test of whether they predict a measured selectivity. A kinetic rule, which we fixed beforehand, turned their energies into a call of growth on one surface, on the other, or with no selectivity. It was right for 22 of 50 published cases (44%), where always saying “no selectivity” is right for 25. Of the 25 selective cases it got 6 and had 3 backwards, and it called 9 of the other 25 selective. Where all the functionals agreed it was right for 19 of 38. On 24 further cases it got 11, as does that same guess. This tests the slabs, the energies and that rule together, and says nothing of any one energy's accuracy. The simpler comparisons of rates that are given here weren't tested themselves, and neither they nor the methods' agreement should be read as a forecast of whether or where a film grows. Each surface is one small, ideal patch, which is taken to stay as it is. A rate is that of the most reactive site that was found, however scarce, so a face with few such sites can seem as reactive as one with many. Steps, grain boundaries, dirt, later reactions, the precursor's decomposition in the gas and the growth of nuclei are left out, so a ratio of first steps' rates isn't a film's selectivity. This method's transition states missed our check against measurements: r²SCAN+rVV10 put 18 of 19, mostly of small molecules on silicon and metals, lower against the gas than experiments do, and was off by 0.38 eV on average (76% of their mean size, or 3.7 decades in a rate at 250 °C), and rev-vdW-DF2 by 0.30 eV (59%). A second check judged r²SCAN+rVV10's mean errors by pass marks that we fixed beforehand. Its measurements are mostly of small molecules, and its desorptions mostly of weakly bound ones, near 200 K. The 55 free-energy barriers to desorption from metals were 22% off, mostly too high, which passes, but is no better than guessing one value for all (rev-vdW-DF2 was 30% off, mostly too low, and misses). Without Au and Ag r²SCAN+rVV10's error is 32%, which would miss. The 31 on bare oxides and graphite were 18% off, which passes (rev-vdW-DF2 was 29% off, and misses). The 20 prefactors of desorption were 1.5 decades off, mostly too high, which only just passes, but is no better than guessing one value for all. The 16 free-energy barriers to a first reaction on metals were 26% off, mostly too low, which misses (rev-vdW-DF2 was 26% off, mostly too low, and misses). The 14 free-energy barriers to a layer's decomposition on metals were 51% off, mostly too high, which misses, and is no better than guessing one value for all (rev-vdW-DF2 was 50% off, and misses). The worst was four times too high, in a perfect layer that left its fragments no free site, and 3 more layers gave no value. The 10 chances that a precursor reacts at a collision were 4.2 decades off, too high in 8, which misses, and is no better than guessing one value for all (rev-vdW-DF2 was 4.0 decades off, too high in 8, and misses). About half of those references are our estimates from the dose that saturates a face, whereas the calculation is for its best site. The 12 chances that H₂ or CH₄ reacts at a collision with a metal were 1.6 decades off, too high in 12, which passes (rev-vdW-DF2 was 1.0 decades off, too high in 10, and passes). The 43 full layers' densities were 27% off, which misses. On metals the outcome was right for 42 of 43 molecules that react on heating, and 18 of 27 that leave whole, which misses. Another 5 of its slowest cases hadn't ended. No rate was checked for a precursor of Mo, Ru or Hf, on a native oxide, or for any precursor on a layer. The hydroxylated Si₃N₄ slab isn't in its lowest form. The values here count from the slab as it was prepared, unless they say otherwise.", "definitions": "Energies are electronic ones, in eV, with no zero-point term. A binding energy, a top and a reaction energy count from the surface and the molecule apart, and are negative where they lie lower. A reaction's top is its highest saddle, or what stands in for one, and its products may lie higher still. Its barrier is that top above the whole molecule's bound state, as it's given. No barrier was searched between that state and the gas or a path's start, so the desorption barrier is taken as the binding's size. A reaction's values are those of the site where its path was followed, and its product may lie lower at another. A table of the fastest reaction's rates takes each method's own fastest at each temperature. A star marks what is bound to the surface, and ·H a molecule or ligand that has taken up a hydrogen.", "rates": {"about": "Rates are by transition-state theory, from each named method's energies on r²SCAN+rVV10's structures, with a value for each temperature. The spread is the range of the methods' logarithms. rev-vdW-DF2 and optB88-vdW are close kin, so their agreement shows little. Gases are ideal, with their translation, rigid rotation, symmetry number and spin. Calculated vibrations are r²SCAN+rVV10's harmonic ones, of the whole molecule and of the surface's light atoms that it engages. A small imaginary one counts as real, and any under 50 cm⁻¹ is raised to that. Estimated vibrations come from a rule of ours, which turns a gas's rigid motions into soft vibrations and is fitted to calculated ones, so their prefactors are only typical ones. On 919 calculated states, most of them outside that fit, it misses the free energy's thermal part by 12% on average (about 13-fold in a rate at 280 °C), and by far more with bulky ligands, so it's shifted to match a like calculated state where there is one. Where H₂ meets a precursor's fragment, the estimate for a top or an added product is instead the median of the like calculated ones, which misses those by 7% on average. Every site is taken to cover 0.2 nm², to match the calculated one, to ignore its neighbours and to trap each molecule that strikes it while it's empty. Desorption follows from that by detailed balance. “At once” marks a constant over kT/h, about 10¹³ s⁻¹, where this theory fails and no spread is given. A reaction's rate is how fast an unreacted site is converted for good, if that were its only reaction. A product can fall back until its by-product leaves, or until a further step uses it up, which is assumed to take a second. Only the time that a site spends unreacted is counted, so a rate can exceed that step's. An H atom that splits off an arriving molecule on a metal is assumed not to return. The rate includes the wait for a molecule, so it can't exceed the collisions, and methods that all reach that limit may still differ on the barrier. Tunnelling, other conformers and a weakly bound molecule's free gliding are left out, so the spread isn't the whole error. These are single steps on an ideal face, and not rates of growth.", "celsius": [150, 250, 350], "pressures_Pa": {"precursor": 10, "co-reactant": 100}}, "surfaces": {"Ru(0001)": {"is": "bare Ru(0001)", "work_function_eV": {"r²SCAN+rVV10": 5.15}}, "hydroxylated Si₃N₄": {"is": "β-Si₃N₄(0001) with 6.0 OH and 6.0 NH per nm²", "note": "The crystal's own narrow channels run straight through the slab, to its held back. Its lowest empty level lies at its back.", "slab's_band_edges_from_the_vacuum_eV": {"r²SCAN+rVV10": {"highest_filled": -6.61, "lowest_empty": -1.92}, "HSE06-D3(BJ)": {"highest_filled": -7.25, "lowest_empty": -2.17}}}}, "precursor_on_the_clean_surfaces": {"Ru(0001)": {"cell": "1.01 nm², 64 atoms before the gas, 3×3 k-points and 510 eV", "doubts": ["Some of these results are doubtful; see the notes after them."], "whole_molecule": {"held_by": "3 bonds between its Ru and the face's Ru, 1 bond between its N and the face's Ru and 4 bonds between its C and the face's Ru", "shortest_distances_Å": {"its Ru to the face's Ru": 2.59, "its N to the face's Ru": 2.06, "its C to the face's Ru": 2.23}, "its_most_stretched_bond": "Ru–C, by 99%", "bader_charge_of_the_bound_molecule_e": -0.42, "binding_energy_eV": {"r²SCAN+rVV10": -4.36, "rev-vdW-DF2": -3.93, "optB88-vdW": -3.88, "spread": "0.48 eV (11%)"}, "vibrations": "calculated", "desorption": {"log10_prefactor_per_second_at_250_C": 18.6, "log10_rate_constant_per_second": {"r²SCAN+rVV10": [-33.1, -23.2, -16.5], "rev-vdW-DF2": [-28.1, -19.1, -13.1], "optB88-vdW": [-27.4, -18.6, -12.6], "spread": [5.7, 4.6, 3.9]}}}, "fastest_reaction_by_r²SCAN+rVV10_at_250_C": {"equation": "Ru(EtCp)(NC₄H₄) → C₁₁H₁₂NRu* + H*, by C–H scission", "doubts": ["Some of these results are doubtful; see the notes after them."], "sort": "scission of one of its C–H bonds", "lengths_at_its_top_Å": {"C–H, parting": 1.48}, "bader_charge_of_the_gas's_atoms_at_its_end_e": -0.92, "reaction_energy_eV": {"r²SCAN+rVV10": -4.1, "rev-vdW-DF2": -3.65, "optB88-vdW": -3.49, "spread": "0.61 eV (15%)"}, "vibrations": "calculated and estimated", "log10_prefactor_per_second_at_250_C": 13.3, "notes_on_the_results": {"doubts": ["By r²SCAN+rVV10 at 250 °C its H could return within a second, so its rate holds only if that H is carried off.", "On its path the molecule comes near its periodic image, so the values include that contact."]}}, "other_reactions": [{"equation": "Ru(EtCp)(NC₄H₄) → Ru(EtCp)* + NC₄H₄*", "doubts": ["Some of these results are doubtful; see the notes after them."], "r²SCAN+rVV10": {"reaction_energy_eV": -3.98}, "notes_on_the_results": {"doubts": ["At 250 °C its product mostly falls back.", "One of its bonds parts where no saddle was located, so its saddle is that of another stage.", "On its path the molecule comes near its periodic image, so the values include that contact."]}}], "notes_on_the_results": {"doubts": ["The bound molecule comes within 2.4 Å of its periodic image, so its energy includes that contact.", "The bound molecule has a bond far longer than in the gas (Ru–C, by 99%), so it's only loosely called whole. Its binding, and the barriers that count from it, are those of a molecule that has already opened or partly come apart."]}}, "hydroxylated Si₃N₄": {"cell": "1.50 nm², 150 atoms before the gas, 1×1 k-points and 540 eV", "whole_molecule": {"held_by": "2 hydrogen bonds between its N and the face's H", "shortest_distances_Å": {"its N to the face's H": 1.63}, "bader_charge_of_the_bound_molecule_e": 0.09, "binding_energy_eV": {"r²SCAN+rVV10": -1.06, "rev-vdW-DF2": -0.98, "optB88-vdW": -1.21, "HSE06-D3(BJ)": -1.11, "ωB97M-V": -1.07, "spread": "0.23 eV (22%)"}, "vibrations": "calculated", "desorption": {"log10_prefactor_per_second_at_250_C": 18.3, "log10_rate_constant_per_second": {"r²SCAN+rVV10": [6.7, 9.0, 10.4], "rev-vdW-DF2": [7.8, 9.8, 11.1], "optB88-vdW": [5.0, 7.5, 9.2], "HSE06-D3(BJ)": [6.2, 8.5, 10.1], "ωB97M-V": [6.6, 8.9, 10.4], "spread": [2.8, 2.3, 1.9]}}}, "fastest_reaction_by_r²SCAN+rVV10_at_250_C": {"equation": "O–H* + Ru(EtCp)(NC₄H₄) → O–Ru(EtCp)* + pyrrole", "sort": "exchange of its NC₄H₄ with the face's O–H", "lengths_at_its_top_Å": {"O–H, parting": 2.05, "H–N, forming": 1.02, "Ru–O, forming": 2.74}, "desorption_barrier_of_the_by_product_eV": {"r²SCAN+rVV10": 1.17, "rev-vdW-DF2": 1.02, "optB88-vdW": 1.12, "HSE06-D3(BJ)": 1.08, "ωB97M-V": 1.15, "spread": "0.15 eV (13%)"}, "vibrations": "calculated", "log10_prefactor_per_second_at_250_C": 13.2}, "other_reactions": [{"equation": "N–H* + Ru(EtCp)(NC₄H₄) → N–Ru(EtCp)* + pyrrole", "doubts": ["Some of these results are doubtful; see the notes after them."], "r²SCAN+rVV10": {"the_same_with_the_product_settled_to_a_lower_form_which_the_rates_do_not_use_eV": 0.93}, "notes_on_the_results": {"doubts": ["A stretch of its way has no located saddle, and a higher one may lie there.", "Its saddle is very loose, or another motion's."]}}]}}, "co_reactant_on_the_clean_surface": {"Ru(0001)": {"cell": "1.01 nm², 64 atoms before the gas, 3×3 k-points and 510 eV", "doubts": ["Some of these results are doubtful; see the notes after them."], "whole_molecule": {"held_by": "2 bonds between its H and the face's Ru", "shortest_distances_Å": {"its H to the face's Ru": 1.7}, "its_most_stretched_bond": "H–H, by 28%", "bader_charge_of_the_bound_molecule_e": -0.07, "binding_energy_eV": {"r²SCAN+rVV10": -0.68, "rev-vdW-DF2": -0.51, "optB88-vdW": -0.43, "spread": "0.25 eV (37%)"}, "vibrations": "calculated", "desorption": {"log10_prefactor_per_second_at_250_C": 14.7, "log10_rate_constant_per_second": {"r²SCAN+rVV10": [7.1, 8.5, 9.5], "rev-vdW-DF2": [9.1, 10.2, 10.9], "optB88-vdW": [10.1, 11.0, 11.6], "spread": [3.0, 2.5, 2.1]}}}, "fastest_reaction_by_r²SCAN+rVV10_at_250_C": {"equation": "H₂ → H* + H*", "doubts": ["Some of these results are doubtful; see the notes after them."], "sort": "scission of its H–H bond", "lengths_at_its_top_Å": {"H–H, parting": 1.17}, "bader_charge_of_the_gas's_atoms_at_its_end_e": -0.56, "barrier_eV": {"r²SCAN+rVV10": 0.02, "rev-vdW-DF2": 0.03, "optB88-vdW": 0.04, "spread": "0.02 eV"}, "top_eV": {"r²SCAN+rVV10": -0.66, "rev-vdW-DF2": -0.48, "optB88-vdW": -0.38, "spread": "0.28 eV (42%)"}, "reaction_energy_eV": {"r²SCAN+rVV10": -1.38, "rev-vdW-DF2": -1.17, "optB88-vdW": -1.04, "spread": "0.34 eV (25%)"}, "vibrations": "calculated", "notes_on_the_results": {"doubts": ["By r²SCAN+rVV10 at 250 °C its H could return within a second, so its rate holds only if that H is carried off."]}}, "log10_rate_of_the_fastest_reaction_per_site_per_second": {"r²SCAN+rVV10": [6.3, 6.2, 6.2], "rev-vdW-DF2": [6.3, 6.2, 6.2], "optB88-vdW": [6.3, 6.2, 6.2], "spread": [0.0, 0.0, 0.0]}, "notes_on_the_results": {"doubts": ["The bound molecule has a bond far longer than in the gas (H–H, by 28%), so it's only loosely called whole."]}}}, "co_reactant_on_what_the_precursor_leaves_at_250_C": {"hydroxylated Si₃N₄": {"the_fragment": "It's the product of O–H* + Ru(EtCp)(NC₄H₄) → O–Ru(EtCp)* + pyrrole. The fragment is taken as given. By r²SCAN+rVV10 at 250 °C and 10 Pa it forms at 10^-5.4 s⁻¹ for each site. An atom that is called the face's may be the fragment's.", "cell": "1.50 nm², 166 atoms before the gas, 1×1 k-points and 540 eV", "whole_molecule": {"held_by": "2 bonds between its H and the face's Ru", "shortest_distances_Å": {"its H to the face's Ru": 1.73}, "its_most_stretched_bond": "H–H, by 15%", "bader_charge_of_the_bound_molecule_e": -0.02, "binding_energy_eV": {"r²SCAN+rVV10": -0.62, "rev-vdW-DF2": -0.53, "optB88-vdW": -0.52, "HSE06-D3(BJ)": -0.64, "ωB97M-V": -0.59, "spread": "0.12 eV (19%)"}, "vibrations": "calculated", "desorption": {"log10_prefactor_per_second_at_250_C": 15.3, "log10_rate_constant_per_second": {"r²SCAN+rVV10": [9.0, 10.2, 11.0], "rev-vdW-DF2": [10.1, 11.1, 11.8], "optB88-vdW": [10.3, 11.2, 11.9], "HSE06-D3(BJ)": [8.9, 10.1, 10.9], "ωB97M-V": [9.4, 10.5, 11.3], "spread": [1.4, 1.1, 1.0]}}}, "fastest_reaction_by_r²SCAN+rVV10_at_250_C": {"equation": "Ru(EtCp)* + H₂ → RuH(EtCp)* + H*, with that H on an atom that held the fragment", "doubts": ["Some of these results are doubtful; see the notes after them."], "sort": "scission of its H–H bond across the fragment's bond to the face", "lengths_at_its_top_Å": {"H–H, parting": 1.11, "H–O, forming": 1.22, "Ru–H, forming": 1.75}, "bader_charge_of_the_gas's_atoms_at_its_end_e": 0.21, "barrier_eV": {"r²SCAN+rVV10": 1.04, "rev-vdW-DF2": 1.08, "optB88-vdW": 1.12, "HSE06-D3(BJ)": 1.08, "ωB97M-V": 1.09, "spread": "0.08 eV (8%)"}, "top_eV": {"r²SCAN+rVV10": 0.42, "rev-vdW-DF2": 0.55, "optB88-vdW": 0.6, "HSE06-D3(BJ)": 0.45, "ωB97M-V": 0.51, "spread": "0.18 eV (43%)"}, "reaction_energy_eV": {"r²SCAN+rVV10": -0.19, "rev-vdW-DF2": -0.05, "optB88-vdW": -0.02, "HSE06-D3(BJ)": -0.23, "ωB97M-V": -0.21, "spread": "0.21 eV (111%)"}, "vibrations": "calculated", "log10_prefactor_per_second_at_250_C": 12.9, "notes_on_the_results": {"doubts": ["By r²SCAN+rVV10 at 250 °C its product mostly falls back, so its rate rests on the assumed further step, and would be higher if that is quicker."]}}, "log10_rate_of_the_fastest_reaction_per_site_per_second": {"r²SCAN+rVV10": [-9.2, -9.4, -9.5], "rev-vdW-DF2": [-10.9, -10.8, -10.7], "optB88-vdW": [-11.3, -11.1, -10.9], "HSE06-D3(BJ)": [-8.7, -9.0, -9.2], "ωB97M-V": [-9.0, -9.2, -9.4], "spread": [2.6, 2.1, 1.7]}, "other_reactions": [{"equation": "Ru(EtCp)* + H₂ → RuH* + EtCpH", "no_result": "DFT followed it, but its top, its product or its rate was unsound, so its values are left out. As calculated it wasn't clearly faster than those that are given, though it might be."}]}}, "comparison": {"about": "These are calculated steps on ideal slabs, and no forecast of whether or where a film grows, even where the methods agree. A rule that we built on such steps called 22 of 50 published cases of selective deposition rightly (44%), where always saying “no selectivity” gets 25. What follows comes from the same states as the rates above. The precursor's uptake is how often an empty site gains it for at least a second. Where the bound molecule stays that long, every collision is assumed to count, less any that a calculated saddle before that state turns back. Otherwise it's the collisions times the chance of its likeliest reaction that leaves its central atom there. It has a range where a product can fall back or carry that atom off, or where the whole molecule, if it ignored its neighbours, would fill most sites but leaves within a second, as the further step that uses that state up takes a second or no time. Where r²SCAN+rVV10 has a by-product leave within that second, its calculated exit is the further step, and gives no range.", "log10_of_the_precursor's_uptake_on_Ru(0001)_over_that_on_hydroxylated Si₃N₄": {"r²SCAN+rVV10": [11.8, 9.6, 8.1], "rev-vdW-DF2": [11.0, 8.9, 7.7], "optB88-vdW": [8.2, 6.6, 5.7], "spread": [3.6, 3.0, 2.4]}, "at_250_C": "By r²SCAN+rVV10, on Ru(0001) the precursor binds by 4.4 eV and stays, and is assumed to be taken up at every collision, which is an upper limit, as any barrier on its way in is left out. On Ru(0001) its bound state already has a bond far longer than in the gas, and so is partly reacted. On hydroxylated Si₃N₄ the precursor is taken up by reacting (O–H* + Ru(EtCp)(NC₄H₄) → O–Ru(EtCp)* + pyrrole), at about 10^-5 s⁻¹. Its calculated uptake is at least tenfold faster on Ru(0001) by all 3 methods."}}